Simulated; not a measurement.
{"formula": "CaGeIrO5", "space_group": "C2/c", "property": "a calculation that gave no result", "of": {"calculation": "a fit to the energies of spin orders", "settings": {"transition": "Néel"}}, "method": {"name": "a fit to the energies of spin orders, for the crystal as relaxed in r²SCAN", "program": "The DFT code for the ground state"}, "notes": ["The remaining notes are on the crystal's structure and ground state.", "The ground state's two gaps alone don't show whether spin–orbit coupling has inverted the bands.", "With spin–orbit coupling a gap in r²SCAN is usually too narrow, unless the bands are inverted, so it needn't be nearer the real one than the gap without.", "r²SCAN can choose the wrong magnetic order, or give one to a crystal that really has none."], "caution": "The crystal's structure or ground state is in some doubt; see the notes after the results.", "structure": {"cell": {"a": 6.693, "b": 9.03, "c": 7.065, "beta": 114.79}, "sites": [["Ca", "4e", 0, 0.3369, 0.25], ["Ge", "4e", 0, 0.6877, 0.25], ["Ir", "4a", 0, 0, 0], ["O", "4e", 0, 0.0818, 0.25], ["O", "8f", 0.115, 0.2093, 0.6105], ["O", "8f", 0.1845, 0.438, 0.9307]], "relaxed_in": "r²SCAN", "starting_structure": "a calculated one from the Alexandria database"}, "ground_state": {"method": "r²SCAN", "program": "dft", "energy_above_hull_meV_per_atom": 50, "magnetic_order": "antiferromagnetic"}, "notes_on_the_results": {"notes": ["The calculation in r²SCAN gave no ordering temperature. The couplings were to be fitted to the energies of collinear orders. 16 runs were made, in cells of up to 32 atoms, of which 10 are left out, for moments that changed their sizes or directions. The k-meshes have 48 to 100 points. That leaves too few to fix the couplings, so there are no values. Spins that turn over or change size with their order don't follow a Heisenberg model.", "The remaining notes are on the crystal's structure and ground state.", "In r²SCAN, a gap as narrow as this crystal's is often half the real one, or less.", "Spin–orbit coupling takes the ground state's largest spin moment from 0.21 to 0.11 μB."]}, "run_times": {"this_calculation": ["r²SCAN single point, 21 runs (spin-polarised): from 12 s (16 atoms, 100 k-points) to 59 s (32 atoms, 60 k-points) on 16 vCPUs (AMD EPYC), summing to 9.4 min."]}}